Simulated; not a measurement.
{"formula": "DyAl3Cl12", "space_group": "P3_112", "property": "point defect", "of": {"defect": "Mg on Dy's site"}, "method": {"name": "HSE06 supercell at one k-point, with the atoms held where r²SCAN+rVV10 left them after a search in PBEsol, and corrected for its size", "program": "VASP 6.6.1, with our DFT code for the band gap and the permittivities, and pydefect 0.10.1 for the correction"}, "notes": ["This Mg has no valence electron left to give once the defect's charge is −1, so at +1 the further holes are on the host's atoms. Only the nearest neighbours are listed, so longer bonds may be left out.", "The remaining notes are on the crystal's structure and ground state.", "Dy is calculated as trivalent, with its 4f electrons held in the core, so their moment and levels are left out. Its PAW file is pslibrary's, regenerated with an added f projector that was set by agreement with VASP.", "The gap in r²SCAN+rVV10 is usually too narrow, but the 4f levels that are left out, above all Pr's and Tb's, can really lie inside a wide gap, and make the real one narrower still."], "caution": "Some of these results are doubtful; see the notes after them.", "structure": {"cell": {"a": 10.331, "c": 15.305}, "sites": [["Dy", "3a", 0.1689, 0.8311, "1/3"], ["Al", "3b", 0.9286, 0.0714, "5/6"], ["Al", "6c", 0.0305, 0.4434, 0.2653], ["Cl", "6c", 0.0092, 0.1754, 0.5147], ["Cl", "6c", 0.0208, 0.4775, 0.6087], ["Cl", "6c", 0.1589, 0.3401, 0.2846], ["Cl", "6c", 0.1616, 0.5028, 0.8041], ["Cl", "6c", 0.2796, 0.1297, 0.3849], ["Cl", "6c", 0.5007, 0.1808, 0.8753]], "relaxed_in": "r²SCAN+rVV10", "starting_structure": "a measured one from the Crystallography Open Database"}, "values": {"host_band_gap_eV": 5.7, "stable_charges": [1, 0, -1], "transition_levels": [{"charges": "+1/0", "above_valence_band_eV": 0.35, "below_conduction_band_eV": 5.36}, {"charges": "0/-1", "above_valence_band_eV": 1.13, "below_conduction_band_eV": 4.58}]}, "ground_state": {"method": "r²SCAN+rVV10", "program": "our DFT code", "energy_above_hull_meV_per_atom": 39, "magnetic_order_without_4f_moments": "none"}, "notes_on_the_results": {"notes": ["Charges from +1 to −1 were calculated, in a supercell of 48 atoms whose images lie 10.3 Å apart. There, at one mean-value k-point, away from Γ, VASP relaxed ten defect structures with PBEsol, and then, with r²SCAN+rVV10, the best at each charge that the defect held. A relaxation stops, often at its first step in the second functional, once it is predicted to gain under 4 meV more in the first or 8 meV in the second, and that gain is counted. One that runs out of steps may have up to 50 meV left. The size correction (after Kumagai and Oba) uses a static permittivity taken as 3.9. In our DFT code's perturbation theory with r²SCAN a polar vibration is too near zero in frequency to fix the permittivity, and that vibration is taken as real and very soft.", "VASP then ran HSE06 on three of the defect's structures and on the perfect cell, with the atoms held. Those are the states that were stable in r²SCAN or might become so, and the hybrid hasn't tested any other charge. The valence-band top is the perfect cell's highest level, moved by r²SCAN's step from its k-point to the true top, and the gap of 5.7 eV is HSE06's by our DFT code. The 4f electrons of Dy are held in the core, so any band edge, level or trapping that they would bring is left out.", "As the Fermi level rises through the gap, the defect's charge goes from +1 to 0, then −1. (+1/0) lies 0.35 eV above the valence-band top and 5.36 eV below the conduction-band bottom. (0/−1) lies 1.13 eV above the valence-band top and 4.58 eV below the conduction-band bottom.", "Counting from the valence-band top, the study from r²SCAN+rVV10's energies, in the same gap, has (+1/0) at 0.21 eV; (0/−1) at 1.22 eV.", "At a charge of −1, it has 6 Cl at 2.50 to 2.65 Å, where Dy had 8 Cl at 2.72 to 2.86 Å (of which 2 Cl are now 3.48 Å away). At a charge of 0, with one unpaired electron and 89% of the atoms' spin on two Cl, it has 6 Cl at 2.51 to 2.65 Å, where Dy had 8 Cl at 2.72 to 2.86 Å (of which 2 Cl are now 3.73 Å away), and lies 0.4 Å off the site, and 5 Cl atoms have moved 0.8 to 1.0 Å off their sites. At a charge of +1, it has 6 Cl at 2.54 to 2.60 Å, where Dy had 8 Cl at 2.72 to 2.86 Å (of which 2 Cl are now 4.33 Å away), and lies 0.6 Å off the site, and 2 Cl atoms have moved 1.8 to 1.9 Å away from the defect's site, and two Cl have formed a bond of 2.14 Å.", "At a charge of +1, HSE06 leaves a force of 0.9 eV/Å, net of any in the perfect cell, on an atom, so that state might gain up to some tenths of an eV by relaxing.", "In the study in r²SCAN, the last hole at a charge of +1 is bound hardly more deeply, if at all, than one that traps itself in the perfect crystal, which gains 1.08 eV with its self-interaction avoided. So it may belong or pass to the host, and that charge may not be stable. HSE06 often makes so wide a gap too narrow, by a few tenths of an eV or, in the widest, by over 2 eV, so levels may lie further from one edge or both than is given, and one just inside the true gap may be missed.", "The remaining notes are on the crystal's structure and ground state.", "Its volume ends 5% smaller than in the measured structure from which it began. The calculation leaves out thermal and zero-point expansion."], "on_the_method": {"known_error": "Only two deep acceptors' levels were checked, which were 0.06 and 0.13 eV deeper than measured."}}, "run_times": {"this_property": ["Our DFT code, r²SCAN single point (48 atoms, 12 k-points): 48 s on 4 vCPUs (AMD EPYC).", "Our DFT code, r²SCAN single point (48 atoms, 48 k-points): 26 s on 16 vCPUs (AMD EPYC).", "Our DFT code, r²SCAN single point with band energies, 3 runs (48 atoms): from 18 s (12 k-points, bands at 3 k-points) to 33 s (12 k-points, bands at 18 k-points) on 16 vCPUs (AMD EPYC), summing to 70 s.", "Our DFT code, HSE06 single point (48 atoms, 3 k-points): 2.0 min on 32 vCPUs (AMD EPYC).", "Our DFT code, r²SCAN DFPT Γ-point phonons, permittivity and Born charges with their ground state (48 atoms, 12 k-points): 90 min on 16 vCPUs (AMD EPYC).", "pydefect, finite-size charge corrections, 11 runs: 2 to 3 s each on 4 vCPUs (AMD EPYC), summing to 24 s.", "Its runs, timed or not, include those on the perfect crystal, and the semilocal search for the defect's structures."]}}